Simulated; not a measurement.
{"film": "amorphous In–Ga–Zn oxide (In:Ga:Zn = 1:3:6)", "defect": "one H in an oxygen vacancy", "method": "Plane-wave PAW DFT in VASP 6.6.1, with the potentials In_d, Ga_d_GW, Zn, O and H, at 450 eV, in a periodic amorphous cell of about 72 metal atoms, made self-consistent at the one k-point (¼, ¼, ¼). Each run begins with a rough one in PBEsol, which in a charged cell gives a BRMIX warning, as it starts from neutral atoms. Every run is a single point at a structure that r²SCAN relaxed in our DFT code, in a cell that a learned potential had quenched. A defect's structure is a minimum from a search about one site. It needn't be the lowest there, nor its charge the stable one. The cell has one defect for about 100 O, and a uniform background cancels any charge. Its O are matched to the perfect film's by the least movement, which also names any vacant site, and a distance from the defect is from the nearest of that site and its H. r²SCAN and LAK are meta-GGAs, and HSE06 is a screened hybrid. A quadrupole coupling, as NMR sees it, is C_Q = eQV_zz/h, where V_zz is the largest principal value in size of the electric field gradient at the nucleus, with the atoms at rest and no spin. η is that tensor's asymmetry, from 0 to 1, and near 1 the sign of C_Q means little. Q is 2.85783 for ²H, −25.58 for ¹⁷O, 772 for ¹¹⁵In, 107 for ⁷¹Ga and 122 for ⁶⁷Zn, in mb (Pyykkö, Mol. Phys. 116, 1328, 2018), the last good to 8%. The cores are frozen, so their polarisation is left out. The atoms described are any H, any hydroxyl's O, the nearest metal to any H on metal and, where electrons are trapped, the nearby metal or pair of metals whose spheres gain most s electrons in r²SCAN. Beside an H, those must also match the metals that hold the electrons in our DFT code. If that leaves no O or no metal, the most changed one is added, which is that within 4 Å whose 1s level the defect moves most, up or down. In, Ga and Zn count as bonded to O within 2.65, 2.35 and 2.5 Å, and to H within 2.45, 2.2 and 2.25, and H to O within 1.3.", "film's_making": "The film is modelled by 8 cubic, periodic and stoichiometric cells of 154 atoms, with no surface and no hydrogen of their own. A learned potential cooled each from a melt, at 10 K/ps from 1,900 to 700 K, at no pressure. r²SCAN relaxed the cells to zero pressure, though a cube keeps a shear stress of about 1 GPa, and aged them: it put a vacancy (neutral, and +2) or a proton at each O, or a hydride beside each metal atom, relaxed, undid that and relaxed again, and kept any form that was over 0.04 eV lower with no O–O or metal–metal bond. A wider search can still find lower ones. A sputtered or ALD film isn't made so, and its structure may differ.", "known_errors": "Against PySCF's r²SCAN with all electrons in 11 small molecules, the gradients at In, Ga and Zn were on average 10 to 12% too small with the usual potentials, and 2 to 4% with semicore ones, which free the next s and p shells. With either they were about 4% too small at O, and 3% too large at H. In four cells of amorphous InGaZnO₄, semicore potentials raised In's by 10%, Ga's by 9% and Zn's by 4%. No value here is corrected for that. In five defects' cells with the usual potentials, a cutoff of 600 eV or four k-points moved an element's in r²SCAN by under 1% on average. No larger cell was tried, and no second code has repeated a film.", "lab_check": "Against seven measured couplings of Zn, Ga and O in crystalline oxides and hydroxides, r²SCAN's median miss was 20%, which misses our bar of 15%, LAK's 20% and HSE06's 18%. r²SCAN's were 20 to 26% too small at three Ga, 43% at the one Zn, and up to 17% too large at three O. With semicore potentials, which we tried afterwards, its median miss was 18%. We found none at In or H, or in a film.", "series": "Quadrupole couplings: single H atoms in oxygen vacancies in amorphous In–Ga–Zn oxide (In:Ga:Zn = 1:3:6)", "cell": {"name": "cell 6, site 124", "atoms_with_no_defect": "In7 Ga21 Zn42 O84", "side_Å": 12.43, "film's_density_g/cm³": 5.44}, "charge": "−1", "hydrogen_is": "H on metal", "metals_about_the_vacant_site_in_the_perfect_film": "GaZn2", "atoms_within_4_Å_of_the_defect_or_described_below,_by_their_numbers_in_this_cell,_xyz_in_Å": "the vacant site: -0.08 0.31 0.12; H 153: 0.00 0.00 0.00; Ga 7: 1.42 -0.69 0.45; Zn 61: -1.04 0.88 -1.46; Zn 31: -2.06 1.28 1.34; O 114: 2.57 0.01 -0.90; O 77: -0.56 2.34 1.93; O 148: -0.20 -2.07 1.88; O 141: 0.58 1.71 -2.29; O 132: -2.66 1.35 -0.55; Ga 21: 2.08 1.73 -1.25; O 116: 1.77 -2.44 0.07; O 99: 2.34 0.00 1.90; O 152: 1.80 2.73 0.28; O 74: -2.53 -0.63 1.78; O 117: -1.03 -0.37 -2.96; Zn 46: 2.25 1.91 1.99; Zn 51: -2.11 -2.43 1.07; O 147: -1.67 -2.84 -0.82; Zn 40: 0.16 -3.50 -0.07; Zn 49: -1.29 -1.11 3.18; Zn 48: 0.07 3.94 0.70; Zn 50: 0.71 0.31 -3.65; Zn 59: -0.99 -2.35 -2.74; Ga 14: -0.21 1.86 3.66; O 110: -0.85 3.91 -1.11; In 0: -3.94 2.75 2.40", "about_this_form": ["A wider search in r²SCAN has since found a lower form at this site and charge.", "In r²SCAN this form's highest filled level lies over the conduction edge or within 0.3 eV of it, so in a larger cell the band may take its electrons.", "Its H is bonded as at charge +1, and metals nearby trap the two further electrons. Except in Ga-rich films with no In, such forms nearly always lie over their site's form at +1 in HSE06, even with the Fermi level at the conduction edge."], "nuclei": [{"nucleus": "²H of atom 153", "is": "an H on metal", "neighbours_(and_how_many_O_each_metal_has)": "Ga at 1.64 Å (3 O), Zn at 2.00 Å (3 O); nearest O at 2.72 and 2.80 Å", "C_Q_MHz": {"r²SCAN": 0.067, "LAK": 0.07, "HSE06": 0.07}, "η": {"r²SCAN": 0.1, "LAK": 0.1, "HSE06": 0.1}}, {"nucleus": "¹⁷O of atom 132", "is": "the most changed O within 4 Å", "neighbours_(and_how_many_O_each_metal_has)": "Zn at 1.92 Å (3 O), Zn at 1.99 Å (3 O), Zn at 2.01 Å (4 O), Zn at 2.09 Å (4 O)", "from_the_defect_Å": 2.86, "in_the_perfect_film": "Zn at 1.94 Å (4 O), Zn at 2.00 Å (4 O), Zn at 2.00 Å (4 O), Zn at 2.03 Å (4 O)", "moved_from_there_Å": 0.05, "in_the_perfect_film_in_r²SCAN": {"C_Q_MHz": -3.07, "η": 0.52}, "C_Q_MHz": {"r²SCAN": -3.35, "LAK": -3.26, "HSE06": -3.47}, "η": {"r²SCAN": 0.19, "LAK": 0.18, "HSE06": 0.16}}, {"nucleus": "⁷¹Ga of atom 7", "is": "the nearest metal to an H on metal", "neighbours": "O at 1.82, 1.85 and 1.90 Å; H at 1.64 Å; nearest metal Ga at 3.03 Å", "from_the_defect_Å": 1.64, "in_the_perfect_film": "O at 1.82, 1.82, 1.85 and 1.91 Å; nearest metal Ga at 3.00 Å", "moved_from_there_Å": 0.06, "in_the_perfect_film_in_r²SCAN": {"C_Q_MHz": 18.3, "η": 0.81}, "C_Q_MHz": {"r²SCAN": 15.7, "LAK": 16.1, "HSE06": 16.2}, "η": {"r²SCAN": 0.58, "LAK": 0.56, "HSE06": 0.58}}, {"nucleus": "¹¹⁵In of atom 0", "is": "a metal with a share of the trapped electrons", "neighbours": "O at 2.13, 2.17, 2.27 and 2.36 Å; nearest metal Zn at 2.61 Å", "from_the_defect_Å": 5.11, "in_the_perfect_film": "O at 2.10, 2.13, 2.17, 2.17 and 2.17 Å; nearest metal Ga at 3.03 Å", "moved_from_there_Å": 0.1, "s_electrons_gained_in_r²SCAN": 0.2, "in_the_perfect_film_in_r²SCAN": {"C_Q_MHz": 150, "η": 0.72}, "C_Q_MHz": {"r²SCAN": -342, "LAK": -358, "HSE06": -370}, "η": {"r²SCAN": 0.76, "LAK": 0.71, "HSE06": 0.72}}, {"nucleus": "⁶⁷Zn of atom 31", "is": "a metal with a share of the trapped electrons", "neighbours": "O at 1.94, 1.99 and 2.01 Å; nearest metal In at 2.61 Å", "from_the_defect_Å": 2.53, "in_the_perfect_film": "O at 1.91, 1.95, 1.95 and 2.00 Å; nearest metal Zn at 2.68 Å", "moved_from_there_Å": 0.74, "s_electrons_gained_in_r²SCAN": 0.05, "in_the_perfect_film_in_r²SCAN": {"C_Q_MHz": -11.8, "η": 0.92}, "C_Q_MHz": {"r²SCAN": -19.1, "LAK": -18.8, "HSE06": -18.9}, "η": {"r²SCAN": 0.76, "LAK": 0.69, "HSE06": 0.61}}], "other_atoms_within_4_Å": {"columns": "the atom (and its neighbours), its distance from the defect in Å, C_Q in MHz in the perfect film in r²SCAN, the same here in r²SCAN, LAK and HSE06, and η here in r²SCAN", "rows": ["Zn 61 (3 O and 1 H, was 4 O) 1.93 20.0 30.6 31.0 31.4 0.84", "O 114 (Ga2Zn) 2.72 4.03 4.18 3.86 4.40 0.25", "O 77 (GaZn2, was InGaZn) 2.77 4.78 5.24 5.02 5.54 0.65", "O 148 (GaZn3) 2.80 2.87 2.69 2.54 2.77 0.86", "O 141 (GaZn3) 2.86 -2.03 -1.97 -1.93 -2.04 0.79", "Ga 21 (4 O) 2.92 14.4 10.5 10.5 10.9 0.54", "O 116 (GaZn2) 3.01 4.88 4.85 4.59 4.98 0.23", "O 99 (GaZn2) 3.01 -3.16 -3.84 -3.65 -4.03 0.64", "O 152 (InGaZn2) 3.07 1.53 -1.73 -1.63 -1.79 0.71", "O 74 (Zn4) 3.11 -1.26 -2.36 -2.21 -2.31 0.13", "O 117 (Zn4) 3.16 -1.71 -1.49 -1.52 1.50 0.98", "Zn 46 (4 O) 3.39 19.4 13.3 13.5 13.6 0.37", "Zn 51 (4 O) 3.39 21.3 19.9 20.4 20.3 0.66", "O 147 (GaZn3) 3.40 5.78 5.56 5.20 5.78 0.56", "Zn 40 (5 O) 3.51 18.0 17.5 17.9 17.8 0.62", "Zn 49 (4 O) 3.59 15.4 -17.3 -17.5 -18.0 0.72", "Zn 48 (5 O, was 4 O) 3.68 47.2 12.4 12.7 12.4 0.70", "Zn 50 (4 O) 3.73 -15.6 -16.4 -16.7 -17.1 0.65", "Zn 59 (4 O) 3.74 -25.2 -25.6 -25.8 -26.8 0.73", "Ga 14 (4 O) 3.87 16.4 -14.9 -14.9 -15.8 0.97", "O 110 (Zn4) 3.88 2.56 2.41 2.40 2.41 0.80"]}, "run_times": ["r²SCAN ground state, with core levels and field gradients, in VASP, 2 runs (154 atoms): 434 to 548 s each on 16 vCPUs (Intel Xeon).", "LAK ground state, with core levels and field gradients, in VASP (154 atoms): 762 s on 16 vCPUs (Intel Xeon).", "HSE06 ground state, with core levels and field gradients, in VASP (154 atoms): 2,543 s on 16 vCPUs (AMD EPYC)."]}